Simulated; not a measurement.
{"formula": "K5OsO6", "space_group": "C2/m", "property": "altermagnetism and spin splitting", "method": {"name": "r²SCAN", "program": "dft", "known_error": "Its classing of a given order agreed with a second analysis for all 137 antiferromagnets in our tests, so it is as sure as the calculated order and structure."}, "notes": ["These values belong to the calculated collinear order, which may well not be the real one, and another order would have others.", "In the calculated order, spins are opposed in all of the Os–Os pairs at 6.14 Å and in none at 6.29 Å. The real crystal's pattern can be another.", "The values leave out spin–orbit coupling.", "The remaining notes are on the crystal's structure and ground state.", "The magnetic orders were compared without spin–orbit coupling, which is strong on Os, and can change which is lowest.", "r²SCAN can choose the wrong magnetic order, or give one to a crystal that really has none."], "caution": "The crystal's structure or ground state is in some doubt; see the notes after the results.", "structure": {"cell": {"a": 6.333, "b": 10.868, "c": 6.139, "beta": 110.22}, "sites": [["K", "2a", 0, 0, 0], ["K", "4g", 0, 0.33, 0], ["K", "4h", 0, 0.1661, 0.5], ["Os", "2d", 0, 0.5, 0.5], ["O", "4i", 0.322, 0, 0.6865], ["O", "8j", 0.1885, 0.3744, 0.6947]], "relaxed_in": "r²SCAN", "starting_structure": "a calculated one, made by putting other elements into a structure from the Materials Project or the Crystallography Open Database and relaxing it with the learned potential PET-OMat"}, "values": {"is_altermagnet": false, "largest_spin_moment_within_a_sphere_μB": 0.4}, "ground_state": {"method": "r²SCAN", "program": "dft", "energy_above_hull_meV_per_atom": 0, "magnetic_order": "antiferromagnetic"}, "notes_on_the_results": {"notes": ["It isn't an altermagnet, since a translation takes one spin's atoms to the other's, which makes the two spins' bands the same at every k-point. None of the orders that were searched is one.", "The remaining notes are on the crystal's structure and ground state.", "Without a U, the gap in r²SCAN of a compound with moments on an open d shell can be several times too narrow."]}}